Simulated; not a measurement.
{"material": "amorphous Hf₈₂Mg₁₃La₅ oxide", "family": "amorphous high-κ oxides", "design": {"base": "Hf", "second": "La", "second_percent": 5, "third": "Mg", "third_percent": 13, "fourth": null, "fourth_percent": 0, "nitrogen": 0}, "nominal_atomic_percent": {"Hf": 28.82, "La": 1.76, "Mg": 4.57, "O": 64.85}, "method": "One cell of this glass, which learned potentials quenched from the melt and DFT then relaxed. One cell's values scatter about the glass's. Springs kept the hot anions from pairing. So fast a quench leaves more disorder than a real glass has, and the composition may really crystallise or unmix. VASP then calculated the cells in r²SCAN+rVV10 at one k-point, without spin. A cell counts as relaxed if no force is over 0.15 eV/Å. A learned potential proposes how the ions follow a strain or a field, and directions in which it slides are pinned. That can leave one cell's modulus a fifth too high. The moduli are Voigt's averages, an upper bound. Neighbours are counted within 1.32 times the cation's usual distance to its three nearest anions, and their means are over the cations. The mean bond length averages each kind of bond's median. The formation energy is from the elements' crystals and molecules, whose runs had their own cutoff and k-meshes, with no correction. The electrons' responses are plain r²SCAN's. The spectrum is of independent electrons on a finer mesh, with the empty bands raised by HSE06's shift. Tauc's line is fitted where α is 30,000 to 200,000 per cm, and no gap is given where it ends well below the cells' lowest transitions. The index is at 633 nm, from ε∞ in a finite field, with that spectrum's dispersion.", "check_against_measurements": {"summary": "Against measurements on dense films and bulk glasses of oxides and oxynitrides, this method's mean error, and its root-mean-square error in a change, were: density 1% low and 5% (45 cases); Young's modulus 18% low and 21% (29 cases); index 1% high and 3% (34 cases); dielectric constant κ 3% low and 37% (76 cases); Tauc gap 13% low and 23% (31 cases, and 1 with no value). Over amorphous materials of all sorts, they were 1% high and 2% for 50 bond lengths, and 1% high and 13% for 53 coordination numbers. No formation energy or thermal conductivity was compared.", "properties": {"density": {"bar": "met", "least_change_taken_as_resolved": "12%"}, "Young's modulus": {"bar": "missed, with an error in a change of 21% (23% among films), against a bar of 11% and 64% for predicting no change", "least_change_taken_as_resolved": "26%"}, "refractive index": {"bar": "missed, with an error in a change of 4.1% among films, against a bar of 3.5% and 19% for predicting no change", "least_change_taken_as_resolved": "7%"}, "dielectric constant κ": {"bar": "missed, with an error in a change of 37% (45% among films), against a bar of 15% and 90% for predicting no change", "least_change_taken_as_resolved": "57%"}, "Tauc gap": {"bar": "missed, with an error in a change of 23%, against a bar of 9% and 39% for predicting no change", "least_change_taken_as_resolved": "26%"}, "mean bond length": {"bar": "missed, with an error in a change of 2.7% among films, against a bar of 2% and 22% for predicting no change", "least_change_taken_as_resolved": "4%"}, "mean coordination number": {"bar": "missed, with an error in a change of 13% (15% among films), against a bar of 10% and 69% for predicting no change", "least_change_taken_as_resolved": "17%"}}}, "atoms_in_the_cell": {"Hf": 29, "La": 2, "Mg": 4, "O": 65}, "density_g_per_cm3": 8.985, "youngs_modulus_gpa": 167.646, "mean_coordination": 6.4, "mean_bond_length_angstrom": 2.132, "formation_energy_ev_per_atom": -3.692, "static_dielectric_constant": 20.102, "refractive_index": 2.078, "tauc_gap_ev": 5.631, "bulk_modulus_gpa": 133.443, "shear_modulus_gpa": 64.948, "electronic_dielectric_constant": 4.198, "hse06_gap_between_levels_at_gamma_ev": 5.546, "failures": [], "structure_from_the_learned_potential": {"cubic_cell_side_angstrom": 10.75, "positions_angstrom": {"Hf": [[0.208, 4.765, 4.402], [3.716, 4.96, 3.438], [2.983, 6.213, 6.657], [1.193, 2.705, 6.963], [3.691, 0.643, 4.563], [1.231, 3.665, 1.705], [7.328, 1.266, 10.005], [7.153, 7.582, 2.103], [8.486, 4.615, 6.77], [1.975, 10.22, 1.557], [10.656, 5.291, 9.388], [4.44, 7.087, 0.246], [6.648, 7.589, 6.605], [5.587, 10.497, 1.711], [2.913, 4.147, 9.326], [4.055, 8.011, 3.453], [6.871, 4.933, 4.0], [8.888, 10.479, 1.763], [10.399, 7.933, 6.159], [10.71, 1.478, 9.904], [5.423, 3.411, 6.788], [6.799, 5.278, 9.805], [1.528, 8.067, 9.202], [1.475, 10.257, 6.857], [4.994, 2.904, 1.379], [3.597, 0.819, 9.723], [6.178, 0.383, 7.131], [8.761, 2.348, 4.613], [8.648, 3.722, 1.334]], "La": [[0.383, 7.324, 2.005], [8.668, 8.662, 9.611]], "Mg": [[3.959, 8.973, 7.708], [7.88, 9.983, 4.811], [0.418, 0.538, 3.953], [9.07, 1.218, 7.484]], "O": [[3.822, 10.316, 0.67], [5.152, 1.465, 2.759], [7.749, 10.681, 8.444], [2.346, 10.008, 8.692], [10.273, 4.784, 2.202], [7.224, 7.178, 8.444], [2.275, 8.649, 2.898], [5.453, 4.536, 2.485], [9.757, 10.63, 10.526], [9.915, 5.84, 7.532], [10.628, 7.122, 10.108], [3.235, 6.589, 4.69], [3.584, 2.796, 10.625], [1.683, 5.134, 3.093], [4.894, 10.483, 8.527], [10.647, 8.884, 8.051], [7.287, 5.934, 5.787], [6.767, 3.619, 0.257], [0.795, 3.48, 8.859], [4.663, 5.256, 10.132], [7.742, 3.196, 3.091], [5.997, 6.988, 3.774], [9.008, 4.623, 4.755], [8.924, 2.248, 9.185], [0.207, 9.694, 5.385], [8.517, 8.381, 5.903], [1.774, 1.259, 5.696], [2.252, 0.725, 3.155], [6.526, 6.953, 0.214], [7.184, 10.126, 0.357], [8.822, 5.009, 10.277], [7.863, 5.72, 2.354], [4.661, 7.281, 6.907], [1.568, 4.846, 0.155], [0.028, 6.792, 4.558], [3.168, 3.294, 2.387], [1.847, 5.956, 8.583], [4.639, 9.926, 3.61], [1.719, 0.923, 0.02], [3.604, 7.844, 9.417], [5.227, 8.413, 1.675], [9.803, 2.929, 6.516], [7.285, 9.614, 2.906], [4.929, 1.619, 5.911], [9.105, 0.577, 3.691], [4.896, 4.444, 5.024], [3.643, 6.478, 2.004], [3.914, 4.583, 7.579], [2.867, 2.245, 8.215], [3.315, 10.013, 6.0], [7.148, 3.351, 5.66], [7.939, 0.888, 5.937], [10.459, 2.768, 0.713], [8.96, 8.29, 1.4], [1.89, 7.939, 6.933], [0.017, 2.709, 3.89], [1.568, 4.477, 5.949], [1.629, 8.561, 0.393], [5.471, 1.262, 0.132], [6.188, 9.474, 6.02], [0.274, 0.967, 7.857], [0.069, 10.103, 2.258], [8.201, 1.612, 1.121], [6.13, 2.106, 8.286], [6.843, 4.53, 7.968]]}}, "structure_relaxed_by_dft": {"cubic_cell_side_angstrom": 10.68, "positions_angstrom": {"Hf": [[0.206, 4.754, 4.45], [3.635, 4.921, 3.489], [2.992, 6.161, 6.672], [1.264, 2.673, 6.926], [3.681, 0.716, 4.476], [1.119, 3.564, 1.824], [7.299, 1.236, 9.896], [7.053, 7.539, 2.094], [8.439, 4.492, 6.822], [2.046, 10.068, 1.52], [10.57, 5.25, 9.448], [4.18, 7.228, 0.308], [6.618, 7.535, 6.445], [5.566, 10.461, 1.722], [2.869, 4.178, 9.375], [4.039, 7.982, 3.597], [6.823, 4.881, 4.04], [8.839, 10.401, 1.7], [10.32, 7.849, 6.158], [10.65, 1.518, 9.809], [5.358, 3.401, 6.813], [6.606, 5.357, 9.763], [1.572, 7.98, 9.102], [1.503, 10.167, 6.776], [4.922, 2.935, 1.368], [3.62, 0.811, 9.616], [6.159, 0.391, 7.027], [8.736, 2.327, 4.55], [8.508, 3.773, 1.321]], "La": [[0.417, 7.192, 2.013], [8.552, 8.552, 9.549]], "Mg": [[3.994, 8.91, 7.582], [7.852, 9.915, 4.74], [0.461, 0.418, 3.878], [9.077, 1.123, 7.388]], "O": [[3.854, 10.206, 0.58], [5.075, 1.498, 2.766], [7.725, 10.583, 8.329], [2.379, 9.912, 8.616], [10.134, 4.816, 2.181], [7.094, 7.143, 8.339], [2.272, 8.609, 2.957], [5.386, 4.472, 2.587], [9.608, 10.622, 10.385], [9.856, 5.791, 7.509], [10.61, 7.132, 10.106], [3.109, 6.53, 4.707], [3.488, 2.734, 10.584], [1.613, 5.121, 3.078], [4.905, 10.39, 8.442], [10.576, 8.814, 8.012], [7.332, 5.836, 5.809], [6.649, 3.685, 0.277], [0.794, 3.447, 8.811], [4.49, 5.287, 10.263], [7.663, 3.157, 3.082], [6.02, 7.02, 3.899], [8.946, 4.531, 4.738], [8.852, 2.281, 8.998], [0.214, 9.606, 5.331], [8.469, 8.339, 5.818], [1.78, 1.252, 5.582], [2.237, 0.706, 3.025], [6.372, 7.032, 0.208], [7.123, 10.047, 0.333], [8.663, 5.09, 10.199], [7.72, 5.661, 2.33], [4.649, 7.272, 6.67], [1.495, 4.826, 0.22], [10.673, 6.747, 4.528], [3.094, 3.272, 2.408], [1.769, 5.908, 8.543], [4.628, 9.915, 3.595], [1.684, 0.822, 10.649], [3.653, 7.666, 9.112], [5.133, 8.399, 1.758], [9.845, 2.875, 6.378], [7.232, 9.599, 2.87], [4.897, 1.632, 5.859], [9.146, 0.561, 3.606], [4.848, 4.481, 5.107], [3.686, 6.445, 2.146], [3.937, 4.624, 7.676], [2.923, 2.249, 8.112], [3.318, 9.931, 5.888], [7.11, 3.282, 5.679], [7.932, 0.874, 5.847], [10.325, 2.85, 0.618], [8.862, 8.207, 1.401], [1.864, 7.883, 6.88], [0.096, 2.74, 3.672], [1.65, 4.437, 5.915], [2.112, 8.16, 0.424], [5.456, 1.292, 0.148], [6.15, 9.442, 5.906], [0.334, 0.95, 7.794], [0.109, 9.923, 2.069], [8.127, 1.628, 1.094], [6.058, 2.063, 8.272], [6.759, 4.49, 7.969]]}}, "run_times": ["melt and quench on the learned potential PET-MAD-S 1.6 (with VASP's single points, to correct its pressure), 6 runs (100 to 102 atoms): 4,828 to 8,578 s each on 4 vCPUs (AMD EPYC).", "r²SCAN+rVV10 relaxation in VASP, 6 runs (100 to 102 atoms): 298 to 1,239 s each on 16 vCPUs (AMD EPYC, Intel Xeon).", "r²SCAN response to a field in VASP, 4 runs (100 to 102 atoms): 952 to 3,090 s each on 16 vCPUs (AMD EPYC, Intel Xeon).", "r²SCAN+rVV10 force constants in VASP, 4 runs (100 to 102 atoms): 606 to 1,863 s each on 16 vCPUs (AMD EPYC, Intel Xeon).", "r²SCAN+rVV10 elastic constants in VASP, 6 runs (100 to 102 atoms): 975 to 2,040 s each on 16 vCPUs (AMD EPYC, Intel Xeon).", "HSE06 levels in VASP, 4 runs (100 to 102 atoms): 390 to 455 s each on 16 vCPUs (AMD EPYC).", "r²SCAN optical spectrum in VASP, 4 runs (100 to 102 atoms): 601 to 1,026 s each on 16 vCPUs (AMD EPYC, Intel Xeon)."]}